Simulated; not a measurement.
{"formula": "Y4CoTe", "space_group": "Pnma", "property": "Bader charges", "method": {"name": "r²SCAN, with Bader's analysis of the density", "program": "our DFT code", "known_error": "In our tests on over 100 crystals, our DFT code's and VASP's mean charges of an element differed by 0.01 e in the median, and by about 0.3 e at most, in perchlorates, where our DFT code's match a calculation with all the electrons."}, "notes": ["Sites are numbered by element in the order of the structure's list, and are given only where an element's atoms differ by 0.05 e or more.", "A Bader charge is not an oxidation state: in a salt it's usually smaller, and in an alloy it also counts how the atoms share the space.", "Our own script averages the atoms' charges, and gives any maximum of the density on a bond between two like atoms of a non-metal or metalloid to those atoms.", "Electrons between the atoms, as in an electride, count as an atom's unless the density has a maximum there.", "The values leave out spin–orbit coupling.", "The remaining notes are on the crystal's structure and ground state.", "r²SCAN can give a metal moments that are too large, or that the real one lacks, and can choose the wrong order."], "values": {"mean_charges_e": {"Y": 1.1, "Co": -2.63, "Te": -1.77}, "charges_of_unlike_sites_e": {"Y1": 0.87, "Y2": 1.34, "Y3": 1.06, "Y4": 1.13}, "mean_basin_volumes_Å3": {"Y": 21.0, "Co": 33.7, "Te": 39.9}}, "structure": {"cell": {"a": 8.224, "b": 3.945, "c": 19.448}, "sites": [["Y", "4c", 0.0114, 0.25, 0.0681], ["Y", "4c", 0.3594, 0.25, 0.9497], ["Y", "4c", 0.3547, 0.25, 0.1457], ["Y", "4c", 0.4631, 0.25, 0.7169], ["Co", "4c", 0.237, 0.25, 0.549], ["Te", "4c", 0.2377, 0.25, 0.3121]], "relaxed_in": "r²SCAN", "starting_structure": "a calculated one from the Alexandria database"}, "ground_state": {"method": "r²SCAN", "program": "our DFT code", "energy_above_hull_meV_per_atom": 46, "magnetic_order": "antiferromagnetic"}, "run_times": {"this_property": ["Our DFT code, r²SCAN single point with Bader charges (24 atoms, 144 k-points, spin-polarised): 11 min on 16 vCPUs (Intel Xeon)."]}}